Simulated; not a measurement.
{"film": "amorphous Ga–Zn oxide (Ga:Zn = 5:1)", "atoms_in_a_cell": {"Ga": 60, "Zn": 12, "O": 102}, "method": "Plane-wave PAW calculations in our DFT code, on periodic amorphous cells of about 72 metal atoms, which a learned potential quenched and r²SCAN relaxed. The other methods are single points there, and the nuclei are at rest. DD-PBE0 has 1/ε∞ of exact exchange, and HISS is a double range-separated hybrid. DD-RSH-CAM has Thomas and Fermi's range here, counting the d shells, which isn't fitted to ε(q) as the published method's is. In the gaps that share is 0.309 and that range 1.29 Å⁻¹, while for ε∞ DD-PBE0's share is 1.11 over r²SCAN's ε∞ of the cell. The structures are from the one k-point (¼, ¼, ¼), and the levels and masses from a 2×2×2 mesh that includes Γ. Permittivities are by perturbation theory, with the field on a shifted 2×2×2 mesh. The middle of the smooth cutoff is at 540 eV, or 510 in the hybrids and 570 in TASK, and the ageing's trials were at 330.", "film's_making": "The film is modelled by 8 cubic, periodic and stoichiometric cells of 174 atoms, with no surface and no hydrogen of their own. A learned potential cooled each from a melt, at 10 K/ps from 1,900 to 700 K, at no pressure. r²SCAN relaxed the cells to zero pressure, though a cube keeps a shear stress of about 1 GPa, and aged them: it put a vacancy (neutral, and +2) or a proton at each O, or a hydride beside each metal atom, relaxed, undid that and relaxed again, and kept any form that was over 0.04 eV lower with no O–O or metal–metal bond. A wider search can still find lower ones. A sputtered or ALD film isn't made so, and its structure may differ.", "definitions": "The gap is from the highest filled level to the lowest empty one. The former is a localised tail state, so it isn't a Tauc gap. An edge's zero is the electrostatic potential within 0.5 Å of the O nuclei, less the free atom's, as a mean. It depends on the PAW datasets, so only changes between films in one method mean anything. Those aren't band offsets, since the zero moves with O's neighbours, as a core level does. The mass is the mean of three at the conduction band's minimum, with no carriers. The ions' part is harmonic and at fixed strain, and one soft mode can raise it greatly, so a film's is its cells' median. A metal atom is bonded to each O within 2.65 Å for In, 2.4 for Ga and 2.5 for Zn. The number of atoms that a state is spread over is the inverse of the sum of their shares' squares. Bragg strength is the mean of the three largest |⟨exp(ik·r)⟩|², and crystal-like atoms are counted by Steinhardt's q₆, each for the more ordered of the cations and the anions. A cell that passed 0.35 or 25% was dropped.", "known_errors": "In one cell of InGaZnO₄, Γ alone gave gaps within 0.05 eV (1.1%) of this mesh's in r²SCAN, TASK, HSE06, PBE0, DD-RSH-CAM and G₀W₀, and finer meshes raised r²SCAN's ε∞ by 0.4%. G₀W₀'s gap there, at Γ, was 21% wider from HSE06 than from r²SCAN. Before any ageing, eight cells of InGaZnO₄ that were three times as large had mean gaps at Γ 11 ± 4% narrower in r²SCAN and 7 ± 2% in HSE06 than eight of this size (with standard errors). So the gap isn't converged in size, probably since a larger cell holds a deeper tail state. In r²SCAN those cells were 1.3 ± 0.8% denser, and their mean bonds 0.1 to 0.2% longer. For ten cells drawn at random across the films, r²SCAN in VASP (at 600 eV, with its own PAW datasets) gave gaps at Γ 1.2 to 2.7% narrower than our DFT code's, and pressures of 0.8 to 1.1 GPa, which our DFT code's stiffnesses turn into 0.8 to 1.2% more volume. With harder datasets, at 750 eV and Γ alone, one of them had −0.6 GPa.", "lab_check": "Against measured films, r²SCAN's densities of InGaZnO₄, In₂O₃ and Ga₂O₃ were 2.3% off and the peaks of six bond lengths 0.9% (root mean squares), within our bars of 5 and 2%. Ten measured gaps, of eight compositions from In:Ga:Zn 1:0:1 to Ga₂O₃, were compared with the nearest of ours. On average HSE06's were 21% too narrow, which misses our bar of 15%, r²SCAN's 56%, TASK's 25% and those of G₀W₀ on r²SCAN 6%, while HISS's were 8% too wide, DD-PBE0's 9% and DD-RSH-CAM's 34%. A measured gap is an extrapolated onset, which leaves out the tail states that set these. HSE06's changes with composition were off by 18% of the measured changes (0.14 eV), within our bar of 50%. With no bar set, for InGaZnO₄ and Ga₂O₃ the root of DD-PBE0's ε∞ was 3 to 5% under the refractive index at 620 to 980 nm, and that ε∞ with the ions' part was 1 and 10% over the static permittivity. The masses and edges weren't checked.", "cell": 6, "structure_in_r²SCAN": {"cube's_side_Å": 12.78, "positions_Å": ["Ga 9.446 3.568 5.081", "Ga 1.515 8.611 2.254", "Ga 5.965 12.693 3.937", "Ga 3.255 9.033 8.731", "Ga 2.775 4.047 11.799", "Ga 0.058 2.725 7.948", "Ga 2.880 11.986 8.899", "Ga 1.260 1.446 10.763", "Ga 0.997 6.145 0.330", "Ga 5.729 5.901 11.945", "Ga 11.020 12.644 9.389", "Ga 0.072 3.440 0.938", "Ga 3.290 12.016 4.296", "Ga 1.275 6.523 9.959", "Ga 10.456 1.023 6.620", "Ga 2.583 3.733 8.861", "Ga 10.848 12.491 3.556", "Ga 7.997 6.142 1.456", "Ga 8.555 10.404 3.508", "Ga 4.868 2.762 4.416", "Ga 7.194 9.248 0.652", "Ga 9.969 8.690 0.273", "Ga 7.255 1.649 6.427", "Ga 6.184 3.001 9.175", "Ga 9.691 2.126 2.243", "Ga 0.940 9.795 5.092", "Ga 4.572 7.524 1.558", "Ga 11.193 5.384 8.603", "Ga 0.846 0.073 6.128", "Ga 5.939 7.091 9.025", "Ga 6.595 2.194 1.607", "Ga 2.716 7.228 6.403", "Ga 1.168 9.207 11.992", "Ga 8.407 5.355 10.080", "Ga 3.869 9.050 3.987", "Ga 1.403 5.356 3.233", "Ga 11.406 1.642 11.948", "Ga 0.557 0.153 1.482", "Ga 7.135 4.495 3.903", "Ga 6.752 7.904 3.804", "Ga 4.504 8.927 11.467", "Ga 3.917 0.951 6.787", "Ga 5.645 8.843 6.412", "Ga 0.101 10.236 9.162", "Ga 7.601 11.407 6.257", "Ga 6.147 11.685 11.656", "Ga 11.719 9.951 2.259", "Ga 2.044 1.952 3.605", "Ga 8.495 8.869 7.694", "Ga 8.616 10.628 10.529", "Ga 8.054 12.349 1.366", "Ga 12.388 8.016 7.133", "Ga 11.163 5.988 11.605", "Ga 5.774 11.657 8.457", "Ga 11.869 5.653 5.358", "Ga 11.485 11.305 12.051", "Ga 7.470 6.208 6.508", "Ga 9.873 8.001 5.111", "Ga 2.115 4.162 5.723", "Ga 12.247 2.989 3.908", "Zn 9.464 3.866 0.165", "Zn 10.492 8.093 9.802", "Zn 7.956 1.580 11.638", "Zn 4.979 4.397 6.995", "Zn 4.896 4.287 1.282", "Zn 9.637 2.618 9.312", "Zn 10.969 10.821 6.431", "Zn 4.228 5.750 4.204", "Zn 4.677 1.686 11.615", "Zn 10.881 6.383 2.309", "Zn 2.849 11.760 12.059", "Zn 4.045 0.538 1.515", "O 11.243 8.900 5.973", "O 11.228 3.562 8.443", "O 9.930 0.902 8.378", "O 6.239 2.770 7.376", "O 6.287 7.219 5.512", "O 8.938 7.384 6.632", "O 2.888 9.780 11.666", "O 10.735 6.593 4.291", "O 12.100 0.080 0.036", "O 4.978 2.197 0.727", "O 4.474 4.604 12.105", "O 12.336 1.318 6.814", "O 11.012 8.199 1.802", "O 3.967 8.462 7.091", "O 11.010 1.701 3.629", "O 6.357 1.610 4.787", "O 12.179 0.929 10.293", "O 6.021 3.483 2.777", "O 4.336 5.891 2.237", "O 11.723 11.361 8.306", "O 12.139 8.563 8.844", "O 1.838 10.327 8.644", "O 10.812 7.780 11.659", "O 12.383 11.864 2.645", "O 11.849 6.240 7.109", "O 4.548 8.014 9.846", "O 1.310 4.036 7.425", "O 4.519 11.952 2.937", "O 7.309 6.183 3.176", "O 1.412 2.297 9.128", "O 6.831 6.325 10.504", "O 6.961 11.403 9.974", "O 9.057 2.165 6.184", "O 10.420 12.451 5.424", "O 7.809 10.590 1.837", "O 8.449 8.670 4.096", "O 7.282 0.057 7.323", "O 4.554 0.321 8.426", "O 7.987 3.723 9.391", "O 8.375 7.806 0.824", "O 2.783 4.325 3.864", "O 11.228 3.927 5.242", "O 3.300 5.473 6.484", "O 1.300 7.330 11.710", "O 3.662 2.629 5.993", "O 2.686 10.299 4.633", "O 6.118 8.382 2.059", "O 9.637 4.995 11.413", "O 0.779 1.931 2.172", "O 5.562 9.348 4.535", "O 0.304 9.196 3.487", "O 2.882 2.303 11.351", "O 1.169 8.324 6.228", "O 6.754 8.360 7.991", "O 6.724 0.494 2.272", "O 1.799 4.487 0.533", "O 8.160 4.814 5.516", "O 2.264 12.575 0.946", "O 5.499 4.462 4.993", "O 8.245 2.395 0.807", "O 12.121 5.378 0.240", "O 7.641 12.538 12.377", "O 9.765 2.054 11.193", "O 6.102 10.582 6.958", "O 2.272 0.123 7.288", "O 4.585 12.584 5.481", "O 10.978 2.692 0.902", "O 4.747 7.406 12.506", "O 0.130 11.196 5.876", "O 8.969 10.268 6.604", "O 2.149 4.920 10.260", "O 8.721 3.290 3.426", "O 12.751 10.284 11.050", "O 9.532 0.248 2.215", "O 5.832 9.931 12.276", "O 4.643 12.540 12.122", "O 6.799 5.205 0.449", "O 6.321 1.943 10.651", "O 9.163 9.357 9.300", "O 1.297 6.773 2.036", "O 10.358 10.611 3.512", "O 0.859 5.658 4.987", "O 3.252 7.415 4.577", "O 4.407 3.764 8.886", "O 12.648 4.367 2.670", "O 1.766 0.264 4.466", "O 3.351 8.815 2.189", "O 9.656 6.313 9.080", "O 8.528 9.688 12.067", "O 10.776 10.384 0.630", "O 0.991 2.756 4.899", "O 2.051 7.479 8.651", "O 4.267 10.663 9.189", "O 0.249 2.576 12.044", "O 12.265 5.906 10.038", "O 0.690 9.515 0.918", "O 9.582 5.268 1.523", "O 3.795 1.800 3.235", "O 6.315 5.696 7.864", "O 7.487 11.642 4.443", "O 10.170 11.686 10.759", "O 2.061 12.556 10.461"], "greatest_shear_stress_from_being_held_cubic_GPa": 1.8}, "network_in_r²SCAN": {"percent_of_atoms_by_their_number_of_bonds": {"Ga": {"4": 70, "5": 25, "6": 5}, "Zn": {"3": 8, "4": 50, "5": 33, "6": 8}, "O": {"3": 92, "4": 8}}, "bonds'_quartiles_Å": {"Ga–O": [1.839, 1.872, 1.917], "Zn–O": [1.958, 1.998, 2.06]}, "percent_of_linked_polyhedra_that_share": {"a corner": 90, "an edge": 10, "a face": 0}, "radius_of_a_cell's_widest_void_to_the_nuclei_Å": 2.4, "Bragg_strength": 0.16, "percent_of_crystal-like_atoms": 6, "mean_Bader_charges_e": {"Ga": 1.97, "Zn": 1.35, "O": -1.32}}, "edge_states_in_HSE06": {"highest_filled": {"atoms_that_it_is_spread_over": 16, "percent_on": {"Ga": 4, "Zn": 12, "O": 84}}, "lowest_empty": {"atoms_that_it_is_spread_over": 157, "percent_on": {"Ga": 40, "Zn": 8, "O": 53}}}, "warnings_on_these_values": ["permittivities: soft_polar_mode"], "values": {"gap, in eV": {"r²SCAN": 2.15, "TASK": 3.29, "HSE06": 3.37, "HISS": 4.33, "DD-PBE0": 4.68, "DD-RSH-CAM": 5.5, "G₀W₀ on r²SCAN": 4.09}, "valence edge against a reference at the O atoms, in eV": {"r²SCAN": -10.14, "TASK": -10.62, "HSE06": -11.0, "HISS": -11.99, "DD-PBE0": -11.85, "DD-RSH-CAM": -12.65}, "conduction edge against a reference at the O atoms, in eV": {"r²SCAN": -7.98, "TASK": -7.34, "HSE06": -7.63, "HISS": -7.66, "DD-PBE0": -7.16, "DD-RSH-CAM": -7.15}, "electron's effective mass, in m₀": {"r²SCAN": 0.278, "TASK": 0.331, "HSE06": 0.296}, "optical permittivity ε∞": {"r²SCAN": 3.6, "DD-PBE0": 3.27}, "ions' part of the static permittivity": {"r²SCAN": 7.0}, "density, in g/cm³": {"r²SCAN": 5.25}, "mean Ga–O bond, in Å": {"r²SCAN": 1.89}, "mean Zn–O bond, in Å": {"r²SCAN": 2.033}, "mean number of bonds of Ga": {"r²SCAN": 4.35}, "mean number of bonds of Zn": {"r²SCAN": 4.42}, "mean number of bonds of O": {"r²SCAN": 3.08}}, "ageing_in_r²SCAN": {"trials": 378, "of_which_lowered_the_cell": 0, "lower_forms_taken": 0, "each_cell's_fall_in_energy_eV": [0.0], "like_trials_afterwards_at_random_sites": 24, "falls_of_over_0.04_eV_in_those": []}, "note_on_the_runs": "A run of the ageing, or of its test, holds dozens to hundreds of relaxations, of which only the longest gives the steps and atoms below. A figure in a warning there is one run's.", "run_times": ["anneals by molecular dynamics, and relaxations with a learned potential, and not DFT, 7 runs (174 atoms): 143 to 1,041 s each on one shared H100.", "r²SCAN relaxation of the atoms and the volume, in our DFT code (174 atoms): 36 s on 16 vCPUs (AMD EPYC).", "r²SCAN relaxations that age the cell, in our DFT code (173 atoms): 1,126 s on one H200.", "permittivities by perturbation theory, in r²SCAN and then DD-PBE0, in our DFT code (174 atoms): 159 s on one H200.", "single points in r²SCAN, TASK, HSE06, HISS, DD-PBE0, DD-RSH-CAM, with the search for lower states, in our DFT code (174 atoms): 177 s on one H200.", "G₀W₀ on r²SCAN, in our DFT code (174 atoms): 56 s on one H200.", "effective masses by perturbation theory, in r²SCAN, TASK and HSE06, in our DFT code (174 atoms): 22 s on one H200.", "r²SCAN relaxations that test the cell's ageing, in our DFT code (173 atoms): 81 s on one H200."]}